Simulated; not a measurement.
{"formula": "Au4InBi2Sb", "space_group": "I4/mmm", "property": "optical response and colour of a metal", "method": {"name": "r²SCAN+rVV10", "program": "dft", "known_error": "In our tests on 21 metals, its reflectance near 633 nm missed the measured one by 4 percentage points in the median, but by 19 to 28 in copper, TiN and AuAl₂, and in an earlier test by 38 in VN."}, "notes": ["The spectrum is that of independent particles, without local fields or spin–orbit coupling. The free electrons' damping isn't calculated, but taken as 0.1 eV. The transitions between bands are smeared by 0.1 eV, and their lifetimes, which would smooth peaks and dips, are left out.", "A reflectance is a flat surface's at normal incidence, and the colour is that of its mirror reflection in daylight. They and ε are means over polarisations. The film is free-standing and has that mean ε, and the sunlight is AM1.5G. The sphere is far smaller than the wavelength, and a value for a range is a mean over photon energy.", "r²SCAN+rVV10 puts the filled d bands of Au too high, so any transitions from them begin too low, in a true metal by some tenths of an eV.", "The lowest plasmon is taken as the first energy at which ε₁ rises through zero with an ε₂ under 2, or under 5 if that zero is sharp. The strongest peak of energy loss can lie far higher. Over 8 eV ε₁ often grazes zero, so the plasmon can be many eV wide, and another zero could have counted. Its energy hasn't been tested against measurement."], "values": {"unscreened_plasma_energy_of_free_electrons_eV": 8.14, "least_unscreened_plasma_energy_over_polarisations_eV": 7.92, "polarisation_of_plasmon_and_onset": "none, as they are those of the mean ε", "lowest_plasmon_eV": 9.74, "interband_onset_eV": null, "reflectance_percent": {"450 nm": 83, "550 nm": 82, "633 nm": 83, "650 nm": 83}, "permittivity_at_633_nm": {"ε1": -31, "ε2": 20}, "interband_ε2": {"0.5 eV": 128, "0.75 eV": 78, "1 eV": 47, "1.25 eV": 32, "1.5 eV": 28, "2 eV": 18, "3 eV": 6.1, "5 eV": 3.2}, "plasmonic_quality_−ε1/ε2_at_633_nm": 1.6, "colour_CIELAB": {"L*": 93, "a*": 2, "b*": 0, "C*": 2}, "sunlight_absorbed_by_an_opaque_piece_percent": 15, "daylight_through_a_10_nm_film_percent": 17, "width_of_hyperbolic_range_eV": 0.0, "absorption_of_a_small_sphere_in_water_um2_per_um3": {"400 to 700 nm": 7.2, "700 to 1350 nm": 1.6}, "mean_interband_ε2_from_800_to_2500_nm": 57}, "structure": {"cell": {"a": 5.766, "c": 11.496}, "sites": [["Au", "4c", 0, 0.5, 0], ["Au", "4e", 0, 0, 0.2454], ["In", "2a", 0, 0, 0], ["Bi", "4d", 0, 0.5, 0.25], ["Sb", "2b", 0, 0, 0.5]], "relaxed_in": "r²SCAN+rVV10", "starting_structure": "a calculated one from the Alexandria database"}, "ground_state": {"method": "r²SCAN+rVV10", "program": "dft", "energy_above_hull_meV_per_atom": 63, "magnetic_order": "none"}, "notes_on_the_results": {"notes": ["The free electrons' plasma energy is 8.14 eV (8.2 across c and 7.9 along c). With the transitions between bands, the lowest plasmon lies at 9.74 eV, where the mean ε₁ rises through zero and ε₂, with the free electrons' part, is 1.2.", "The mean ε₂ of the transitions between bands is already over 1 at 0.3 eV, the lowest energy that is looked at, so no onset is given. A clear window, in which it stays under 1 just above the plasmon, is looked for only where the plasmon lies under 5 eV.", "At 633 nm, depending on the polarisation, it reflects 82% across c and 86% along c, a contrast of 3 points by the unrounded values.", "The absorption of a small sphere of it in water has no strong, clear peak between 0.5 and 5 eV, but rises to 163 μm² per μm³ by 5 eV. The sphere's plasmon needs ε₁ near −3.5 and a small ε₂.", "The remaining notes are on the crystal's structure and ground state.", "The crystal's relaxation began in space group Fmmm with 8 atoms in the primitive cell, and ended within 0.03 Å of the higher symmetry of space group I4/mmm."]}, "run_times": {"this_property": ["r²SCAN+rVV10 single point with independent-particle optics (8 atoms, 360 k-points, 124 bands, k·p interpolation between the k-points): 2.3 min on 4 vCPUs (AMD EPYC)."]}}